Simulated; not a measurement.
{"material": "ZrO2 with Sr on 6.25% of the cation sites and compensating vacancies on 3.12% of the O sites, as a (111) film at 0% biaxial strain", "wanted": "its permittivity, stiffness and piezoelectric constants", "series": ["ZrO2 with n Sr on cation sites and n anion vacancies, in a cell of 32 formula units, as a (111) film at 0% strain: the number n changes", "Fluorite oxides with 2 Sr on cation sites and 2 anion vacancies, in a cell of 32 formula units, as a (111) film at 0% strain: the host changes", "ZrO2 with 2 X on cation sites and 2 anion vacancies, in a cell of 32 formula units, as a (111) film at 0% strain: the element X changes", "ZrO2 with 2 Sr on cation sites and 2 anion vacancies, in a cell of 32 formula units, as a (111) film: the strain changes"], "method": "Plane-wave PAW DFT in our DFT code, at 0 K, in a neutral periodic cell of 32 formula units, Zr30Sr2O62, with a smooth cutoff centred at 570 eV (510 in HSE06). Structures were searched with the learned potential PET-MAD, and relaxed on the forces of r²SCAN+rVV10. The cations are in one fixed quasi-random arrangement. Vacancies and guest anions are on the lowest sites that a search of each stress-free phase found. The search for the tetragonal phase leans against forms in which Hf and Zr lose their eighth bond, so such a form can lie lower. The film is a bulk cell with no surfaces, whose plane is held at this strain from the same composition's stress-free polar phase (positive is tensile). It can stretch and shear out of that plane. The other phases are clamped to that plane, each in the lowest of the orientations that fit it best. One that wasn't found may last in an orientation that fits less well. Values in r²SCAN, PBEsol and LDA are each relaxed again in that functional, on its own lattice. Gaps are between the last filled and the first empty level on four k-points that include Γ, after a search for lower electronic states, and HSE06's are on the r²SCAN+rVV10 structures. Optical permittivities and Born charges are by perturbation theory, on k-points that our DFT code refines. The ions' harmonic response, the stiffness and the Berry phases are by finite differences on the k-point (¼, ¼, ¼).", "definitions": "Permittivities are relative and at fixed strain, stiffnesses are at fixed field, and piezoelectric constants are the proper ones. All are those of one domain, with no part from moving walls, hopping defects or a change of phase. Axes 1, 2 and 3 are x, y and z, which lie along or near each cell's a, b and c. In the polar phase a is the long axis, and c points along the polarisation as counted from the fluorite structure. The tetragonal phase has a cell like the fluorite's, and its fourfold axis is that of its largest shift, which is usually a. d33f is along the normal of the film, with the plane across it clamped. A mean is a third of the trace. Stiffnesses are the slopes of the stress in the strained state, and C13 is that of σ3. The effective polar frequency is that at which one vibration with all the Born charges' strength would give the ions' part of the permittivity. The shifts are means along axis 3, for a field or a strain along it, and linearity is tested only there. Coordinations are Hoppe's effective ones.", "known_errors": ["Mean errors of r²SCAN+rVV10 against measurements at room temperature, with marks that were set beforehand: monoclinic and polar fluorites' static permittivity, 17% on 4 values (mark 25%); bulk yttria-stabilised zirconia's static permittivity, 21% on 4 values (mark 20%) and 44% on 1 change with doping, which misses; doped tetragonal and cubic films' static permittivity, 41% on 6 values (mark 25%), which misses; yttria-stabilised zirconia's optical permittivity, 9% on 1 value (mark 10%).", "For HfO2 and its alloys alone, the sizes were off by these amounts: static permittivity −31 to +145% (8 values).", "For ZrO2 and its alloys alone, the sizes were off by these amounts: static permittivity −11 to +27% (6 values); optical permittivity +9% (1 value).", "Laboratories differ by up to about half on these permittivities. Stiffnesses, piezoelectric constants, strained films and uncompensated vacancies weren't checked against measurements.", "Against denser k-meshes, in one or two doped cells, the semilocal permittivities, stiffnesses and e33 moved by 0.2% at most, and the shears' e by under 2%, but the one k-point splits tetragonal HfO2's two equal principal values by up to 6%.", "In 16 polar cells VASP, along our DFT code's patterns of shifts, differed on average by 2.9% in the ions' part of ε33, 3.7% in e33 and 0.6% in C33.", "In 3 doped hafnias, the standard deviation between two or three quasi-random arrangements was 0 to 2% in the monoclinic phase's mean static permittivity, 1 to 5% in the polar one's, 18 to 39% in the tetragonal one's and 7 to 43% in e33.", "In 5 doped zirconias, the standard deviation between two or three quasi-random arrangements was 0 to 1% in the monoclinic phase's mean static permittivity, 1 to 10% in the polar one's, 2 to 7% in the tetragonal one's and 3 to 32% in e33."], "phases": {"polar orthorhombic (Pca2₁)": {"mean_static_permittivity": {"r²SCAN+rVV10": 25.5, "r²SCAN": 26.6, "PBEsol": 26.9, "LDA": 25.2}, "static_permittivity_normal_to_the_film": {"r²SCAN+rVV10": 26.7, "r²SCAN": 28.0, "PBEsol": 28.2, "LDA": 26.4}, "static_permittivity_11_22_33": {"r²SCAN+rVV10": [22.2, 25.6, 28.8], "r²SCAN": [23.2, 26.7, 29.8], "PBEsol": [23.4, 27.5, 29.7], "LDA": [21.7, 25.5, 28.4]}, "mean_optical_permittivity": {"r²SCAN+rVV10": 4.92, "r²SCAN": 4.9, "PBEsol": 5.36, "LDA": 5.35}, "e33_C_per_m2": {"r²SCAN+rVV10": -1.58, "r²SCAN": -1.36, "PBEsol": -1.44, "LDA": -1.72}, "e31_C_per_m2": {"r²SCAN+rVV10": -1.22, "r²SCAN": -1.43, "PBEsol": -1.09, "LDA": -0.68}, "e32_C_per_m2": {"r²SCAN+rVV10": -2.11, "r²SCAN": -2.09, "PBEsol": -1.94, "LDA": -1.95}, "e15_C_per_m2": {"r²SCAN+rVV10": -0.29, "r²SCAN": -0.4, "PBEsol": -0.28, "LDA": -0.14}, "e24_C_per_m2": {"r²SCAN+rVV10": 0.57, "r²SCAN": 0.56, "PBEsol": 0.61, "LDA": 0.64}, "d33f_pm_per_V": {"r²SCAN+rVV10": -3.88, "r²SCAN": -4.49, "PBEsol": -3.59, "LDA": -2.8}, "C11_C22_C33_GPa": {"r²SCAN+rVV10": [339, 334, 340], "r²SCAN": [320, 335, 344], "PBEsol": [327, 328, 332], "LDA": [359, 344, 344]}, "C23_C13_C12_GPa": {"r²SCAN+rVV10": [112, 108, 134], "r²SCAN": [112, 100, 125], "PBEsol": [113, 108, 133], "LDA": [119, 125, 152]}, "C44_C55_C66_GPa": {"r²SCAN+rVV10": [82, 73, 99], "r²SCAN": [80, 67, 93], "PBEsol": [76, 68, 94], "LDA": [81, 76, 102]}, "gap_eV": {"r²SCAN+rVV10": 3.94, "r²SCAN": 3.99, "PBEsol": 3.5, "LDA": 3.46, "HSE06": 5.04}, "lattice_constants_A": {"r²SCAN+rVV10": [5.292, 5.066, 5.135], "r²SCAN": [5.307, 5.079, 5.15], "PBEsol": [5.277, 5.057, 5.123], "LDA": [5.231, 5.021, 5.082]}, "what_explains_them_in_r²SCAN+rVV10": {"volume_per_cation_site_A3": 34.42, "density_g_per_cm3": 5.886, "by_element": {"Sr": {"coordination": 6.2, "bond_A": 2.456, "bader_charge_e": 1.6, "mean_born_charge_e": 2.64, "shift_against_O_pm_per_MV_per_cm": 0.89, "shift_against_O_pm_per_percent_of_strain": -2.2}, "Zr": {"coordination": 6.5, "bond_A": 2.139, "bader_charge_e": 2.68, "mean_born_charge_e": 5.32, "shift_against_O_pm_per_MV_per_cm": 1.06, "shift_against_O_pm_per_percent_of_strain": -1.16}, "O": {"coordination": 3.3, "bond_A": 2.142, "bader_charge_e": -1.35, "mean_born_charge_e": -2.66}}, "mean_stress_in_the_plane_GPa": 0.0, "anions'_mean_polar_shift_A": 0.277, "vacancies'_and_guest_anions'_sites": [{"what": "anion vacancy", "bonded_sites": ["Sr", "Zr", "Zr"], "nearest_dopant_A": 2.0, "nearest_vacancy_A": 7.0}, {"what": "anion vacancy", "bonded_sites": ["Sr", "Zr", "Zr"], "nearest_dopant_A": 2.0, "nearest_vacancy_A": 7.0}], "effective_polar_frequency_per_cm": 293, "ions'_part_of_the_permittivity_33": {"linear": 23.9, "between fields of ±1 MV/cm": 24.0}, "with_the_ions_clamped": {"e33_C_per_m2": 0.55, "C33_GPa": 399}, "ions'_part_of_e33_C_per_m2": {"linear": -2.13, "between strains of ±0.5%": -2.13}}}, "tetragonal (P4₂/nmc)": {"orientation": "It has its fourfold axis at about 55° to the film's normal.", "mean_static_permittivity": {"r²SCAN+rVV10": 40.4, "r²SCAN": 45.9, "PBEsol": 43.1, "LDA": 36.3}, "static_permittivity_normal_to_the_film": {"r²SCAN+rVV10": 35.3, "r²SCAN": 39.5, "PBEsol": 36.1, "LDA": 31.9}, "static_permittivity's_principal_values": {"r²SCAN+rVV10": [23.6, 45.8, 51.7], "r²SCAN": [24.6, 51.5, 61.7], "PBEsol": [27.3, 47.0, 54.9], "LDA": [24.7, 40.4, 43.9]}, "mean_optical_permittivity": {"r²SCAN+rVV10": 4.97, "r²SCAN": 4.95, "PBEsol": 5.42, "LDA": 5.43}, "gap_eV": {"r²SCAN+rVV10": 4.51, "r²SCAN": 4.51, "PBEsol": 3.99, "LDA": 4.0, "HSE06": 5.65}, "lattice_constants_A": {"r²SCAN+rVV10": [5.202, 5.102, 5.133], "r²SCAN": [5.221, 5.113, 5.145], "PBEsol": [5.18, 5.091, 5.123], "LDA": [5.129, 5.052, 5.082]}, "share_of_Hf_and_Zr_with_eight_bonds_of_those_that_vacancies_allow": {"r²SCAN+rVV10": 0.89, "r²SCAN": 0.89, "PBEsol": 0.89, "LDA": 0.98}, "what_explains_them_in_r²SCAN+rVV10": {"angles_deg": [89.6, 91.0, 90.6], "volume_per_cation_site_A3": 34.05, "density_g_per_cm3": 5.949, "by_element": {"Sr": {"coordination": 7.8, "bond_A": 2.464, "bader_charge_e": 1.59, "mean_born_charge_e": 2.56, "shift_against_O_pm_per_MV_per_cm": 1.76}, "Zr": {"coordination": 6.6, "bond_A": 2.153, "bader_charge_e": 2.69, "mean_born_charge_e": 5.38, "shift_against_O_pm_per_MV_per_cm": 1.83}, "O": {"coordination": 3.4, "bond_A": 2.163, "bader_charge_e": -1.35, "mean_born_charge_e": -2.69}}, "mean_stress_in_the_plane_GPa": 0.6, "anions'_mean_tetragonal_shift_along_a_b_c_A": [0.19, 0.0, 0.09], "vacancies'_and_guest_anions'_sites": [{"what": "anion vacancy", "bonded_sites": ["Zr", "Zr", "Zr", "Zr"], "nearest_dopant_A": 4.0, "nearest_vacancy_A": 5.3}, {"what": "anion vacancy", "bonded_sites": ["Zr", "Zr", "Zr", "Zr"], "nearest_dopant_A": 4.0, "nearest_vacancy_A": 5.3}], "effective_polar_frequency_per_cm": 224, "ions'_part_of_the_permittivity_33": {"linear": 44.5, "between fields of ±1 MV/cm": 44.7}}}, "monoclinic (P2₁/c)": {"not_found": "It relaxed to a structure nearer to the tetragonal phase. It ended 0.35 Å rms from the pure tetragonal phase, with 4 atoms over 0.7 Å from its sites, and 19% of the way to the polar phase."}}, "r²SCAN+rVV10_structure_of_the_polar_phase": {"cell_A": [[10.584, -0.001, 0.002], [-0.003, 10.132, 0.002], [-0.003, -0.001, 10.27]], "fractional_positions": {"Sr": "0.9989 0.0114 0.9976; 0.7508 0.5092 0.7526", "Zr": "0.9824 0.9890 0.5034; 0.0175 0.7547 0.7520; 0.0186 0.7551 0.2491; 0.9866 0.4829 0.9966; 0.9811 0.4927 0.5020; 0.0099 0.2601 0.7444; 0.0096 0.2676 0.2684; 0.7659 0.9834 0.7457; 0.7670 0.9943 0.2537; 0.7445 0.7674 0.0189; 0.7352 0.7608 0.4943; 0.7664 0.4912 0.2494; 0.7326 0.2545 0.0006; 0.7313 0.2565 0.5025; 0.4862 0.9869 0.9965; 0.4820 0.9918 0.4973; 0.4988 0.7633 0.7386; 0.5148 0.7568 0.2487; 0.4921 0.4907 0.0041; 0.4865 0.4861 0.5023; 0.5161 0.2539 0.7495; 0.5160 0.2567 0.2510; 0.2570 0.9893 0.7542; 0.2639 0.9880 0.2521; 0.2366 0.7538 0.0002; 0.2312 0.7570 0.4992; 0.2650 0.4890 0.7443; 0.2673 0.4896 0.2480; 0.2531 0.2623 0.9886; 0.2349 0.2545 0.4975", "O": "0.8557 0.8402 0.8687; 0.8824 0.8467 0.6233; 0.8683 0.8568 0.3762; 0.8793 0.8459 0.1341; 0.9506 0.5880 0.8262; 0.8227 0.5946 0.5430; 0.9370 0.5836 0.3095; 0.8128 0.5824 0.0548; 0.8792 0.3305 0.8850; 0.8830 0.3519 0.6204; 0.8644 0.3548 0.3776; 0.8876 0.3543 0.1313; 0.9292 0.0824 0.7786; 0.8081 0.0792 0.5541; 0.9375 0.0892 0.3133; 0.8073 0.0964 0.0829; 0.6131 0.8613 0.8754; 0.6276 0.8888 0.6250; 0.6126 0.8915 0.3748; 0.6333 0.8988 0.1271; 0.5790 0.6489 0.5841; 0.6848 0.6622 0.3127; 0.5736 0.6575 0.0719; 0.6081 0.3754 0.8834; 0.6220 0.3801 0.6192; 0.6176 0.3951 0.3736; 0.6366 0.3896 0.1274; 0.6740 0.1395 0.8296; 0.5662 0.1490 0.5762; 0.6785 0.1585 0.3241; 0.5551 0.1550 0.0746; 0.3643 0.8572 0.8724; 0.3765 0.8595 0.6213; 0.3650 0.8521 0.3730; 0.3892 0.8569 0.1212; 0.4635 0.5905 0.8241; 0.3278 0.5964 0.5763; 0.4335 0.5879 0.3201; 0.3209 0.5856 0.0715; 0.3693 0.3626 0.8691; 0.3815 0.3524 0.6222; 0.3656 0.3557 0.3726; 0.3879 0.3550 0.1231; 0.4200 0.0951 0.8290; 0.3134 0.0914 0.5758; 0.4286 0.0916 0.3248; 0.2974 0.0868 0.0713; 0.1238 0.8774 0.8696; 0.1310 0.8946 0.6230; 0.1151 0.8910 0.3770; 0.1440 0.8769 0.1328; 0.1981 0.6542 0.8200; 0.0733 0.6542 0.5747; 0.1856 0.6534 0.3258; 0.0755 0.6424 0.0771; 0.1247 0.3919 0.8738; 0.1357 0.3907 0.6246; 0.1176 0.3975 0.3755; 0.1327 0.3536 0.1213; 0.1655 0.1477 0.8403; 0.0652 0.1624 0.5589; 0.1792 0.1569 0.3161"}}, "run_times": ["one phase's search with PET-MAD, and its r²SCAN+rVV10 relaxations in our DFT code, 3 runs (94 atoms): 1,149 to 1,624 s each on 4 vCPUs (AMD EPYC).", "one phase's search with PET-MAD, and its r²SCAN+rVV10 relaxations in our DFT code, 3 runs (94 atoms): 1,723 to 2,992 s each on 8 vCPUs (AMD EPYC).", "one phase's r²SCAN+rVV10 relaxations in our DFT code as a clamped film, with starts and steps from PET-MAD, 3 runs (94 atoms): 224 to 582 s each on 8 vCPUs (AMD EPYC, Intel Xeon).", "r²SCAN+rVV10 relaxations and responses to fields and strains, for 2 phases, in our DFT code (94 atoms): 1,586 s on 16 vCPUs (AMD EPYC).", "the phases relaxed again in r²SCAN, in our DFT code, with steps from PET-MAD (94 atoms): 114 s on 8 vCPUs (AMD EPYC).", "r²SCAN relaxations and responses to fields and strains, for 2 phases, in our DFT code (94 atoms): 901 s on 16 vCPUs (AMD EPYC).", "the phases relaxed again in PBEsol, in our DFT code, with steps from PET-MAD (94 atoms): 301 s on 8 vCPUs (Intel Xeon).", "PBEsol relaxations and responses to fields and strains, for 2 phases, in our DFT code (94 atoms): 904 s on 16 vCPUs (AMD EPYC 9755).", "the phases relaxed again in LDA, in our DFT code, with steps from PET-MAD (94 atoms): 145 s on 8 vCPUs (AMD EPYC).", "LDA relaxations and responses to fields and strains, for 2 phases, in our DFT code (94 atoms): 532 s on 16 vCPUs (AMD EPYC).", "HSE06 single points in our DFT code, with a search for lower electronic states (94 atoms): 18 s on one H100."]}